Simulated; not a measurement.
{"formula": "BaCo2SbF8", "space_group": "P-1", "property": "Bader charges", "method": {"name": "r²SCAN+U (U = 2.3 eV on Co), with Bader's analysis of the density", "program": "our DFT code", "known_error": "In our tests on over 100 crystals, our DFT code's and VASP's mean charges of an element differed by 0.01 e in the median, and by about 0.3 e at most, in perchlorates, where our DFT code's match a calculation with all the electrons."}, "notes": ["A Bader charge is not an oxidation state: in a salt it's usually smaller, and in an alloy it also counts how the atoms share the space.", "Our own script averages the atoms' charges, and gives any maximum of the density on a bond between two like atoms of a non-metal or metalloid to those atoms.", "Electrons between the atoms, as in an electride, count as an atom's unless the density has a maximum there.", "The values leave out spin–orbit coupling.", "The remaining notes are on the crystal's structure and ground state.", "r²SCAN+U can choose the wrong magnetic order, or give one to a crystal that really has none."], "caution": "The crystal's structure or ground state is in some doubt; see the notes after the results.", "values": {"mean_charges_e": {"Ba": 1.74, "Co": 1.22, "Sb": 2.23, "F": -0.8}, "mean_basin_volumes_Å3": {"Ba": 24.8, "Co": 12.9, "Sb": 15.5, "F": 14.7}}, "structure": {"cell": {"a": 4.308, "b": 5.279, "c": 8.239, "alpha": 95.67, "beta": 91.18, "gamma": 94.92}, "sites": [["Ba", "1a", 0, 0, 0], ["Co", "2i", 0.4818, 0.534, 0.7033], ["Sb", "1b", 0, 0, 0.5], ["F", "2i", 0.0897, 0.2598, 0.3078], ["F", "2i", 0.134, 0.25, 0.7296], ["F", "2i", 0.4064, 0.7393, 0.4912], ["F", "2i", 0.4575, 0.736, 0.92]], "relaxed_in": "r²SCAN+U (U = 2.3 eV on Co)", "starting_structure": "a calculated one from the Alexandria database"}, "ground_state": {"method": "r²SCAN+U", "program": "our DFT code", "energy_above_hull_meV_per_atom": 307, "magnetic_order": "ferromagnetic", "kind_of_order_is_decided_in_this_method": false}, "notes_on_the_results": {"notes": ["The remaining notes are on the crystal's structure and ground state.", "Started from a learned potential's guess instead, DFT relaxes the crystal into another form, with space group P-1 and 16.24 Å³ per atom, which is 61 meV per atom lower, and which the energy above the hull doesn't count.", "The magnetic order is undecided, since the lowest states are too close to rank with confidence.", "The ground state's Fermi level lies about 0.1 eV above a gap of about 2.0 eV, with 1 electron between them for every 12 atoms.", "The crystal comes out as a metal with its U, which suits insulators: a U favours moments, and an order of charges or orbitals that would open a gap can be missed."]}, "run_times": {"this_property": ["Our DFT code, r²SCAN+U single point with Bader charges (12 atoms, 560 k-points, spin-polarised): 2.0 min on 16 vCPUs (AMD EPYC)."]}}